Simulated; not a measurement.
{"formula": "Sr2CuRhO5", "space_group": "Cmc2_1", "property": "band gap", "method": {"name": "HSE06, without phonons or spin–orbit coupling", "program": "dft", "known_error": "In our tests on 44 magnetic insulators of 3d metals, HSE06 missed the measured gap, mostly an edge of absorption, by 0.7 eV on average, and was usually too wide."}, "notes": ["Whether the gap is direct is judged in the zone of the magnetic cell, which is twice as large as the crystal's primitive cell and folds its bands.", "An atomic sphere holds only a third to three quarters of a 4d or 5d ion's spin.", "The remaining notes are on the crystal's structure and ground state.", "r²SCAN binds monovalent Cu in oxides too weakly against divalent Cu and the metal, by about 0.1 eV for each Cu atom in our test against measurement. So it makes Cu₂O unstable against CuO and Cu, though the real one is stable.", "r²SCAN can choose the wrong magnetic order, or give one to a crystal that really has none."], "caution": "Some of these results are doubtful; see the notes after them.", "structure": {"cell": {"a": 3.322, "b": 14.542, "c": 9.626}, "sites": [["Sr", "4a", 0, 0.1221, 0], ["Sr", "4a", 0, 0.1254, 0.3988], ["Cu", "4a", 0, 0.4616, 0.2291], ["Rh", "4a", 0, 0.2124, 0.6943], ["O", "4a", 0, 0.0725, 0.6745], ["O", "4a", 0, 0.2894, 0.0644], ["O", "4a", 0, 0.293, 0.3238], ["O", "4a", 0, 0.3476, 0.6968], ["O", "4a", 0, 0.4958, 0.4152]], "relaxed_in": "r²SCAN", "starting_structure": "a calculated one from the Alexandria database"}, "values": {"band_gap_eV": 1.34, "gap_type": "indirect", "least_direct_gap_eV": 1.46, "sizes_of_the_largest_moments_within_atomic_spheres_μB": {"Cu": 0.64, "Rh": 0.54, "O": 0.14}}, "ground_state": {"method": "r²SCAN", "program": "dft", "energy_above_hull_meV_per_atom": 87, "band_gap_eV": 0.06, "magnetic_order": "antiferromagnetic"}, "notes_on_the_results": {"notes": ["HSE06 can hold up moments and open a false gap in a compound of a 4d or 5d metal that is really a metal, as many ruthenates and molybdates are.", "The remaining notes are on the crystal's structure and ground state.", "In its magnetic order, a distortion strains the crystal by up to 0.2% and shifts atoms by up to 0.04 Å, which is averaged out in the structure that is given.", "The ground state leaves out spin–orbit coupling, which is strong on Rh, and can change or remove the moments, and with them the order and any gap."]}, "run_times": {"this_property": ["HSE06 single point with band energies, 2 runs (36 atoms, 20 k-points, spin-polarised): 2.5 min (bands at 5 k-points) and 2.5 min (bands at 9 k-points) on 32 vCPUs (AMD EPYC)."]}}